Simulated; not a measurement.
{"formula": "Ba2TiVS6", "space_group": "C2/m", "property": "Bader charges", "method": {"name": "r²SCAN, with Bader's analysis of the density", "program": "our DFT code", "known_error": "In our tests on over 100 crystals, our DFT code's and VASP's mean charges of an element differed by 0.01 e in the median, and by about 0.3 e at most, in perchlorates, where our DFT code's match a calculation with all the electrons."}, "notes": ["Sites are numbered by element in the order of the structure's list, and are given only where an element's atoms differ by 0.05 e or more.", "A Bader charge is not an oxidation state: in a salt it's usually smaller, and in an alloy it also counts how the atoms share the space.", "Our own script averages the atoms' charges, and gives any maximum of the density on a bond between two like atoms of a non-metal or metalloid to those atoms.", "The remaining notes are on the crystal's structure and ground state.", "r²SCAN can choose the wrong magnetic order, or give one to a crystal that really has none."], "caution": "The crystal's structure or ground state is in some doubt; see the notes after the results.", "structure": {"cell": {"a": 30.667, "b": 6.784, "c": 22.914, "beta": 130.36}, "sites": [["Ba", "4i", 0.047, 0, 0.7362], ["Ba", "4i", 0.0935, 0, 0.5254], ["Ba", "4i", 0.1541, 0, 0.2195], ["Ba", "4i", 0.2013, 0, 0.0203], ["Ba", "4i", 0.3002, 0, 0.4852], ["Ba", "4i", 0.3438, 0, 0.2877], ["Ba", "4i", 0.4016, 0, 0.9674], ["Ba", "4i", 0.449, 0, 0.76], ["Ti", "2a", 0, 0, 0], ["Ti", "2d", 0, 0.5, 0.5], ["Ti", "4i", 0.1184, 0, 0.3723], ["Ti", "4i", 0.2583, 0, 0.7502], ["Ti", "4i", 0.3729, 0, 0.1151], ["V", "4i", 0.0246, 0, 0.8989], ["V", "4i", 0.2057, 0, 0.8268], ["V", "4i", 0.2769, 0, 0.6377], ["V", "4i", 0.4802, 0, 0.608], ["S", "4i", 0.0437, 0, 0.2389], ["S", "4i", 0.0943, 0, 0.0384], ["S", "4i", 0.1533, 0, 0.7043], ["S", "4i", 0.2062, 0, 0.5081], ["S", "4i", 0.2896, 0, 0.9937], ["S", "4i", 0.3469, 0, 0.7861], ["S", "4i", 0.4088, 0, 0.47], ["S", "4i", 0.4574, 0, 0.2606], ["S", "8j", 0.025, 0.2452, 0.0943], ["S", "8j", 0.0296, 0.2554, 0.5972], ["S", "8j", 0.0805, 0.2529, 0.3947], ["S", "8j", 0.0828, 0.2454, 0.8969], ["S", "8j", 0.1669, 0.2494, 0.8436], ["S", "8j", 0.1714, 0.2479, 0.3554], ["S", "8j", 0.2238, 0.2419, 0.6548], ["S", "8j", 0.2263, 0.2695, 0.1563]], "relaxed_in": "r²SCAN", "starting_structure": "a calculated one from the Alexandria database"}, "values": {"mean_charges_e": {"Ba": 1.55, "Ti": 1.84, "V": 1.61, "S": -1.09}, "charges_of_unlike_sites_e": {"S1": -1.14, "S2": -1.13, "S3": -0.94, "S4": -1.08, "S5": -1.07, "S6": -1.09, "S7": -1.12, "S8": -1.09, "S9": -1.07, "S10": -1.1, "S11": -1.13, "S12": -1.14, "S13": -1.03, "S14": -1.08, "S15": -1.11, "S16": -1.09}, "mean_basin_volumes_Å3": {"Ba": 25.9, "Ti": 8.8, "V": 9.0, "S": 26.2}}, "ground_state": {"method": "r²SCAN", "program": "our DFT code", "energy_above_hull_meV_per_atom": 55, "magnetic_order": "ferromagnetic", "kind_of_order_is_decided_in_this_method": false}, "notes_on_the_results": {"notes": ["The remaining notes are on the crystal's structure and ground state.", "The crystal's relaxation began in space group R-3m with 20 atoms in the primitive cell, and didn't keep that symmetry.", "Another structure of this formula, one from the Materials Project in space group P-3m1, lies 27 meV per atom below the crystal.", "The magnetic order is undecided, since the lowest states are too close to rank with confidence.", "Calculated moments can open a gap as narrow as this crystal's in one that is really a metal, as r²SCAN's do in TaSe₂, though a real gap may also be wider."]}, "run_times": {"this_property": ["Our DFT code, r²SCAN single point with Bader charges (80 atoms, 60 k-points, spin-polarised): 9.2 min on 16 vCPUs (AMD EPYC)."]}}